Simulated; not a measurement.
{"formula": "TiSbS2", "space_group": "C2/c", "property": "plasma frequency and Fermi velocity", "method": {"name": "r²SCAN", "program": "The DFT code and BoltzTraP2 26.3.1", "known_error": "In our tests on 28 metals, its plasma frequencies missed the measured ones by 13% in the median and were mostly too high, most of all in the magnets Fe and FeSn, at 1.7 and 2.6 times the measured."}, "notes": ["BoltzTraP2 interpolated the bands from 7420 irreducible k-points. The sums over the Fermi surface are at 300 K, without spin–orbit coupling. The plasma frequency is Drude's, unscreened. All electrons are taken to have one mean free path λ, which isn't calculated. Correlations that make electrons heavier are left out."], "structure": {"cell": {"a": 16.838, "b": 3.375, "c": 5.965, "beta": 96.16}, "sites": [["Ti", "4c", 0.25, 0.25, 0], ["Sb", "4e", 0, 0.1409, 0.25], ["S", "8f", 0.1644, 0.2445, 0.305]], "relaxed_in": "r²SCAN", "starting_structure": "a calculated one from the Alexandria database"}, "values": {"plasma_frequency_eV": 4.64, "rms_fermi_velocity_1e5_m_per_s": 5.79, "resistivity_times_mean_free_path_1e-16_ohm_m2": 14.6, "lowest_plasma_frequency_eV": 3.8, "highest_plasma_frequency_eV": 5.05, "resistivity_times_mean_free_path_along_best_axis_1e-16_ohm_m2": 12.7, "resistivity_times_mean_free_path_along_worst_axis_1e-16_ohm_m2": 20.0}, "ground_state": {"method": "r²SCAN", "program": "dft", "energy_above_hull_meV_per_atom": 89, "magnetic_order": "none"}, "notes_on_the_results": {"notes": ["The plasma frequency is 5.05 eV along b, 4.97 at 3° from the normal to the ab plane and 3.80 at 3° from a, with a root mean square of 4.64. On their own k-mesh, these sums have 0.52 states per eV and atom at the Fermi level.", "The resistivity times λ is 12.7 × 10⁻¹⁶ Ω m² along b, 13.0 along c and 20.0 normal to the bc plane, with a harmonic mean of 14.6."]}, "run_times": {"this_property": ["r²SCAN single point with band energies, 13 runs (8 atoms, 288 k-points): from 11 s (bands at 138 k-points) to 57 s (bands at 1,855 k-points) on 16 vCPUs, summing to 4.7 min.", "BoltzTraP2, band interpolation and Boltzmann transport, 4 runs (8 atoms, 5 bands): from 6 s (138 irreducible k-points) to 36 s (2,482 irreducible k-points) on 4 vCPUs (AMD EPYC), summing to 62 s.", "BoltzTraP2, band interpolation and Boltzmann transport (8 atoms, 5 bands, 7,420 irreducible k-points): 2.3 min on 32 vCPUs (Intel Xeon).", "Together these used 2.6 vCPU-hours."]}}